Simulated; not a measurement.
{"formula": "AgZrO(AsO4)", "space_group": "C2/c", "property": "effective masses", "method": {"name": "r²SCAN without spin–orbit coupling or phonons, as the bare bands' conductivity masses, averaged over each edge's carriers at 300 K", "program": "The DFT code and BoltzTraP2 26.3.1", "known_error": "We have no test on bands as narrow as its holes', whose masses depend strongly on the functional, and whose real carriers often hop as small polarons, while in our tests the electrons' masses of 12 semiconductors were 8% off HSE06's."}, "notes": ["A carrier's mass is the harmonic mean over directions.", "The distance to the next band is the least at one k-point, among the states within 0.1 eV of the edge.", "The remaining notes are on the crystal's structure and ground state.", "r²SCAN puts Cu's and Ag's filled d levels too high, so such a compound's gap is typically 0.8 to 1.5 eV too narrow, and can close."], "values": {"electron_mass_mₑ": 0.49, "electron_masses_by_direction_mₑ": {"along b": 0.4, "at 13° from the normal to the bc plane": 0.5, "at 13° from c": 0.63}, "electron_density_of_states_mass_mₑ": 0.49, "effective_density_of_conduction_states_at_300_K_per_cm3": 8.6e+18, "conduction_bottom_at": "Γ", "distance_to_the_next_conduction_band_eV": 0.89, "hole_mass_mₑ": 9.8, "hole_masses_by_direction_mₑ": {"at 8° from [101]": 6.1, "at 12° from [10−1]": 8.6, "along b": 37}, "hole_density_of_states_mass_mₑ": 10, "effective_density_of_valence_states_at_300_K_per_cm3": 8e+20, "valence_top_at": "Γ", "distance_to_the_next_valence_band_eV": 0.05}, "structure": {"cell": {"a": 7.191, "b": 9.022, "c": 7.657, "beta": 115.51}, "sites": [["Ag", "4e", 0, 0.3226, 0.25], ["Zr", "4a", 0, 0, 0], ["As", "4e", 0, 0.6751, 0.25], ["O", "4e", 0, 0.0717, 0.25], ["O", "8f", 0.0878, 0.2182, 0.6205], ["O", "8f", 0.1844, 0.4393, 0.9018]], "relaxed_in": "r²SCAN", "starting_structure": "a calculated one from the Alexandria database"}, "ground_state": {"method": "r²SCAN", "program": "dft", "energy_above_hull_meV_per_atom": 27, "magnetic_order": "none"}, "run_times": {"this_property": ["r²SCAN single point with band energies, 5 runs (16 atoms, 45 k-points): from 8 s (bands at 88 k-points) to 22 s (bands at 265 k-points) on 16 vCPUs (AMD EPYC), summing to 76 s.", "BoltzTraP2, band interpolation and Boltzmann transport (16 atoms, 5 bands, 617 irreducible k-points): 7 s on 4 vCPUs (AMD EPYC).", "Together these used 21 vCPU-minutes."]}}